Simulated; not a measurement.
{"formula": "Y5SbS4", "space_group": "Immm", "property": "band gap", "method": {"name": "HSE06, without phonons or spin–orbit coupling, but for the values that name the coupling", "program": "dft", "known_error": "In our tests HSE06 closed several narrow gaps, of up to 0.3 eV, and an optical one of 0.75 eV. A zero can also be false where the real crystal has a lower symmetry."}, "notes": ["The calculation keeps the crystal's symmetry, so it could miss a gap that needs orbitals or charges to order, or atoms to pair."], "structure": {"cell": {"a": 4.007, "b": 5.713, "c": 20.005}, "sites": [["Y", "2a", 0, 0, 0], ["Y", "4i", 0, 0, 0.1994], ["Y", "4i", 0, 0, 0.3895], ["Sb", "2d", 0.5, 0, 0.5], ["S", "4j", 0.5, 0, 0.1016], ["S", "4j", 0.5, 0, 0.2952]], "relaxed_in": "r²SCAN", "starting_structure": "a calculated one from the Alexandria database"}, "values": {"band_gap_eV": 0.0, "band_gap_with_spin_orbit_eV": 0.0}, "ground_state": {"method": "r²SCAN", "program": "dft", "energy_above_hull_meV_per_atom": 55, "band_gap_eV": 0.0, "band_gap_with_spin_orbit_eV": 0.0, "magnetic_order": "none"}, "notes_on_the_results": {"notes": ["When HSE06 is made self-consistent with spin–orbit coupling, there is still no gap."]}, "run_times": {"this_property": ["HSE06 single point with band energies (10 atoms, 100 k-points, bands at 8 k-points): 26 s on 16 vCPUs (AMD EPYC).", "r²SCAN+SOC single point with band energies (10 atoms, 120 k-points, with a search for the band edges over many further k-points): 30 s on 16 vCPUs (AMD EPYC).", "HSE06+SOC single point with band energies (10 atoms, 100 k-points, bands at 3 k-points): 1.8 min on 32 vCPUs (AMD EPYC).", "Together these used 71 vCPU-minutes."]}}